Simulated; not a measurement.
{"series": "A film of a polar (Pca2₁) fluorite-type crystal (001), 8 cation planes thick, at the polar bulk's lattice, between W(110) electrodes, with 1/2 F added for each outermost cation at the top face", "what_changes": "the film", "about": "These values are gathered from the members' own records, and the series may have further members that aren't given here. A pair of members is compared in the methods that have both. The methods disagree on it if two put it in opposite orders, each by more than any stated margin, and it's otherwise too close to tell if one is within that margin. Signs are counted likewise. A percentage is null where the mean size is within the margin. Agreement between methods doesn't show that they're right.", "quantities": [{"quantity": "the electron barrier at the top electrode, with the polarisation pointing towards it, with HSE06's band edges, in eV", "methods_and_checks": ["Each is a shorted, periodic stack at 0 K, relaxed in r²SCAN+rVV10 in VASP from one domain, with interfaces that the learned potential PET-MAD proposed. The other methods are single points on that structure. The electrodes are strained onto the film, by amounts and in cells that can differ between members. An alloy is one ordered arrangement. A stack with an electrode of pure Fe, Co or Ni has collinear spin, and any other has no spin, even if it's magnetic. A barrier is the distance from the Fermi level to the film's band edge, extrapolated to its outermost cations along the straight line of the electrostatic potential at its middle's atoms, whose slope is the field. In a polar (001) fluorite that line is fitted with a tail from each face, which falls to 31% a plane, so its field is the one that the middle would have without the faces' distortions. The values with HSE06's edges are r²SCAN+rVV10's, moved by HSE06's shift of the edge in the film's bulk, so for one bulk their changes are r²SCAN+rVV10's own. These ideal interfaces miss our marks against measured ones, which are rough, oxidised and full of defects. Our 52 barriers with HSE06's edges are a mean of 0.6 eV (28%) off, counting three that we couldn't calculate as wholly wrong, and their changes between electrodes 0.47 eV (94%), with 71% of signs right. In GaN the Fermi level always came out too near the valence band, by up to 1.2 eV. In our own tests, HSE06 in the whole stack differed from its edges alone by a mean of 0.15 eV, and by up to 0.7 (25%). An electrode twice as thick moved two stacks' barriers by up to 0.07 eV (3%), and Quantum ESPRESSO matched VASP's PBEsol barriers to a mean of 0.01 eV (under 1%). Faces of nearly the same energy can have very different barriers, and the search can miss a lower one. Between HfO₂, Hf₀.₅Zr₀.₅O₂ and ZrO₂ on one electrode, beyond the usual shift between those films, 30% of the barriers differed by over 0.25 eV (14% of their mean), and the worst by 2.5 eV, which can reverse the change on switching. So such a difference may come from the face that was found, and not from the film or electrode."], "members": [{"member": "Hf₀.₅Zr₀.₅O₂", "note": "Its cell has 79 Å², with an electrode strained by up to 2%. The film is reconstructed at the face that the polarisation points towards, which can move a barrier by several tenths of an eV.", "HSE06's edges on r²SCAN+rVV10's line-up": 2.6}, {"member": "ZrO₂", "note": "Its cell has 80 Å², with an electrode strained by up to 3%. It has doubts on the k-mesh.", "HSE06's edges on r²SCAN+rVV10's line-up": 2.15}]}, {"quantity": "the electron barrier at the top electrode, with the polarisation pointing towards it, in eV", "methods_and_checks": ["Each is a shorted, periodic stack at 0 K, relaxed in r²SCAN+rVV10 in VASP from one domain, with interfaces that the learned potential PET-MAD proposed. The other methods are single points on that structure. The electrodes are strained onto the film, by amounts and in cells that can differ between members. An alloy is one ordered arrangement. A stack with an electrode of pure Fe, Co or Ni has collinear spin, and any other has no spin, even if it's magnetic. A barrier is the distance from the Fermi level to the film's band edge, extrapolated to its outermost cations along the straight line of the electrostatic potential at its middle's atoms, whose slope is the field. In a polar (001) fluorite that line is fitted with a tail from each face, which falls to 31% a plane, so its field is the one that the middle would have without the faces' distortions. These ideal interfaces miss our marks against measured ones, which are rough, oxidised and full of defects. Our 52 barriers with HSE06's edges are a mean of 0.6 eV (28%) off, counting three that we couldn't calculate as wholly wrong, and their changes between electrodes 0.47 eV (94%), with 71% of signs right. In GaN the Fermi level always came out too near the valence band, by up to 1.2 eV. In our own tests, HSE06 in the whole stack differed from its edges alone by a mean of 0.15 eV, and by up to 0.7 (25%). An electrode twice as thick moved two stacks' barriers by up to 0.07 eV (3%), and Quantum ESPRESSO matched VASP's PBEsol barriers to a mean of 0.01 eV (under 1%). Faces of nearly the same energy can have very different barriers, and the search can miss a lower one. Between HfO₂, Hf₀.₅Zr₀.₅O₂ and ZrO₂ on one electrode, beyond the usual shift between those films, 30% of the barriers differed by over 0.25 eV (14% of their mean), and the worst by 2.5 eV, which can reverse the change on switching. So such a difference may come from the face that was found, and not from the film or electrode."], "members": [{"member": "Hf₀.₅Zr₀.₅O₂", "note": "Its cell has 79 Å², with an electrode strained by up to 2%. The film is reconstructed at the face that the polarisation points towards, which can move a barrier by several tenths of an eV.", "r²SCAN+rVV10": 2.17, "PBEsol": 1.88, "LDA": 1.81, "RPBE": 1.95, "TASK": 2.56}, {"member": "ZrO₂", "note": "Its cell has 80 Å², with an electrode strained by up to 3%. It has doubts on the k-mesh.", "r²SCAN+rVV10": 1.74, "PBEsol": 1.48, "LDA": 1.44, "RPBE": 1.54, "TASK": 2.05}], "agreement": {"margin": 0.05, "all methods": {"on_each_member's_sign": {"agree": 2, "disagree": 0}, "on_each_pair's_order": {"agree": 1, "disagree": 0}}, "PBEsol against r²SCAN+rVV10": {"on_each_member's_sign": {"agree": 2, "disagree": 0}, "on_each_pair's_order": {"agree": 1, "disagree": 0}, "mean_difference": -0.275, "mean_absolute_difference_as_percent_of_the_mean_size": 14.1, "mean_absolute_difference_in_changes_between_members_as_percent_of_their_mean_size": 7.0}, "LDA against r²SCAN+rVV10": {"on_each_member's_sign": {"agree": 2, "disagree": 0}, "on_each_pair's_order": {"agree": 1, "disagree": 0}, "mean_difference": -0.33, "mean_absolute_difference_as_percent_of_the_mean_size": 16.9, "mean_absolute_difference_in_changes_between_members_as_percent_of_their_mean_size": 14.0}, "RPBE against r²SCAN+rVV10": {"on_each_member's_sign": {"agree": 2, "disagree": 0}, "on_each_pair's_order": {"agree": 1, "disagree": 0}, "mean_difference": -0.21, "mean_absolute_difference_as_percent_of_the_mean_size": 10.7, "mean_absolute_difference_in_changes_between_members_as_percent_of_their_mean_size": 4.7}, "TASK against r²SCAN+rVV10": {"on_each_member's_sign": {"agree": 2, "disagree": 0}, "on_each_pair's_order": {"agree": 1, "disagree": 0}, "mean_difference": 0.35, "mean_absolute_difference_as_percent_of_the_mean_size": 17.9, "mean_absolute_difference_in_changes_between_members_as_percent_of_their_mean_size": 18.6}}}, {"quantity": "the electron barrier at the top electrode, with the polarisation pointing away from it, with HSE06's band edges, in eV", "methods_and_checks": ["Each is a shorted, periodic stack at 0 K, relaxed in r²SCAN+rVV10 in VASP from one domain, with interfaces that the learned potential PET-MAD proposed. The other methods are single points on that structure. The electrodes are strained onto the film, by amounts and in cells that can differ between members. An alloy is one ordered arrangement. A stack with an electrode of pure Fe, Co or Ni has collinear spin, and any other has no spin, even if it's magnetic. A barrier is the distance from the Fermi level to the film's band edge, extrapolated to its outermost cations along the straight line of the electrostatic potential at its middle's atoms, whose slope is the field. In a polar (001) fluorite that line is fitted with a tail from each face, which falls to 31% a plane, so its field is the one that the middle would have without the faces' distortions. The values with HSE06's edges are r²SCAN+rVV10's, moved by HSE06's shift of the edge in the film's bulk, so for one bulk their changes are r²SCAN+rVV10's own. These ideal interfaces miss our marks against measured ones, which are rough, oxidised and full of defects. Our 52 barriers with HSE06's edges are a mean of 0.6 eV (28%) off, counting three that we couldn't calculate as wholly wrong, and their changes between electrodes 0.47 eV (94%), with 71% of signs right. In GaN the Fermi level always came out too near the valence band, by up to 1.2 eV. In our own tests, HSE06 in the whole stack differed from its edges alone by a mean of 0.15 eV, and by up to 0.7 (25%). An electrode twice as thick moved two stacks' barriers by up to 0.07 eV (3%), and Quantum ESPRESSO matched VASP's PBEsol barriers to a mean of 0.01 eV (under 1%). Faces of nearly the same energy can have very different barriers, and the search can miss a lower one. Between HfO₂, Hf₀.₅Zr₀.₅O₂ and ZrO₂ on one electrode, beyond the usual shift between those films, 30% of the barriers differed by over 0.25 eV (14% of their mean), and the worst by 2.5 eV, which can reverse the change on switching. So such a difference may come from the face that was found, and not from the film or electrode."], "members": [{"member": "Hf₀.₅Zr₀.₅O₂", "note": "Its cell has 79 Å², with an electrode strained by up to 2%. The film is reconstructed at the face that the polarisation points towards, which can move a barrier by several tenths of an eV.", "HSE06's edges on r²SCAN+rVV10's line-up": 1.82}, {"member": "ZrO₂", "note": "Its cell has 80 Å², with an electrode strained by up to 3%. It has doubts on the k-mesh.", "HSE06's edges on r²SCAN+rVV10's line-up": 1.71}]}, {"quantity": "the electron barrier at the top electrode, with the polarisation pointing away from it, in eV", "methods_and_checks": ["Each is a shorted, periodic stack at 0 K, relaxed in r²SCAN+rVV10 in VASP from one domain, with interfaces that the learned potential PET-MAD proposed. The other methods are single points on that structure. The electrodes are strained onto the film, by amounts and in cells that can differ between members. An alloy is one ordered arrangement. A stack with an electrode of pure Fe, Co or Ni has collinear spin, and any other has no spin, even if it's magnetic. A barrier is the distance from the Fermi level to the film's band edge, extrapolated to its outermost cations along the straight line of the electrostatic potential at its middle's atoms, whose slope is the field. In a polar (001) fluorite that line is fitted with a tail from each face, which falls to 31% a plane, so its field is the one that the middle would have without the faces' distortions. These ideal interfaces miss our marks against measured ones, which are rough, oxidised and full of defects. Our 52 barriers with HSE06's edges are a mean of 0.6 eV (28%) off, counting three that we couldn't calculate as wholly wrong, and their changes between electrodes 0.47 eV (94%), with 71% of signs right. In GaN the Fermi level always came out too near the valence band, by up to 1.2 eV. In our own tests, HSE06 in the whole stack differed from its edges alone by a mean of 0.15 eV, and by up to 0.7 (25%). An electrode twice as thick moved two stacks' barriers by up to 0.07 eV (3%), and Quantum ESPRESSO matched VASP's PBEsol barriers to a mean of 0.01 eV (under 1%). Faces of nearly the same energy can have very different barriers, and the search can miss a lower one. Between HfO₂, Hf₀.₅Zr₀.₅O₂ and ZrO₂ on one electrode, beyond the usual shift between those films, 30% of the barriers differed by over 0.25 eV (14% of their mean), and the worst by 2.5 eV, which can reverse the change on switching. So such a difference may come from the face that was found, and not from the film or electrode."], "members": [{"member": "Hf₀.₅Zr₀.₅O₂", "note": "Its cell has 79 Å², with an electrode strained by up to 2%. The film is reconstructed at the face that the polarisation points towards, which can move a barrier by several tenths of an eV.", "r²SCAN+rVV10": 1.4, "PBEsol": 1.14, "LDA": 1.09, "RPBE": 1.2, "TASK": 1.73}, {"member": "ZrO₂", "note": "Its cell has 80 Å², with an electrode strained by up to 3%. It has doubts on the k-mesh.", "r²SCAN+rVV10": 1.3, "PBEsol": 1.06, "LDA": 1.02, "RPBE": 1.11, "TASK": 1.57}], "agreement": {"margin": 0.05, "all methods": {"on_each_member's_sign": {"agree": 2, "disagree": 0}, "on_each_pair's_order": {"agree": 1, "disagree": 0}}, "PBEsol against r²SCAN+rVV10": {"on_each_member's_sign": {"agree": 2, "disagree": 0}, "on_each_pair's_order": {"agree": 1, "disagree": 0}, "mean_difference": -0.25, "mean_absolute_difference_as_percent_of_the_mean_size": 18.5, "mean_absolute_difference_in_changes_between_members_as_percent_of_their_mean_size": 20.0}, "LDA against r²SCAN+rVV10": {"on_each_member's_sign": {"agree": 2, "disagree": 0}, "on_each_pair's_order": {"agree": 1, "disagree": 0}, "mean_difference": -0.295, "mean_absolute_difference_as_percent_of_the_mean_size": 21.9, "mean_absolute_difference_in_changes_between_members_as_percent_of_their_mean_size": 30.0}, "RPBE against r²SCAN+rVV10": {"on_each_member's_sign": {"agree": 2, "disagree": 0}, "on_each_pair's_order": {"agree": 1, "disagree": 0}, "mean_difference": -0.195, "mean_absolute_difference_as_percent_of_the_mean_size": 14.4, "mean_absolute_difference_in_changes_between_members_as_percent_of_their_mean_size": 10.0}, "TASK against r²SCAN+rVV10": {"on_each_member's_sign": {"agree": 2, "disagree": 0}, "on_each_pair's_order": {"agree": 1, "disagree": 0}, "mean_difference": 0.3, "mean_absolute_difference_as_percent_of_the_mean_size": 22.2, "mean_absolute_difference_in_changes_between_members_as_percent_of_their_mean_size": 60.0}}}, {"quantity": "the upward polarisation in the film's middle, as a share of the bulk's at the same strain, after relaxing from the upward state", "methods_and_checks": ["Each is a shorted, periodic stack at 0 K, relaxed in r²SCAN+rVV10 in VASP from one domain, with interfaces that the learned potential PET-MAD proposed. The other methods are single points on that structure. The electrodes are strained onto the film, by amounts and in cells that can differ between members. An alloy is one ordered arrangement. A stack with an electrode of pure Fe, Co or Ni has collinear spin, and any other has no spin, even if it's magnetic. The barriers' changes on switching also miss our mark. Eight are a mean of 0.7 eV (130%) from measured ones, which is worse than guessing no change. SrRuO₃'s screening length on BaTiO₃ is 2.1 and 3.4 times two measured ones. An electrode twice as thick moved two stacks' changes by 0.05 eV (14 and 10%). Faces of nearly the same energy can have very different barriers, and the search can miss a lower one. Between HfO₂, Hf₀.₅Zr₀.₅O₂ and ZrO₂ on one electrode, beyond the usual shift between those films, 30% of the barriers differed by over 0.25 eV (14% of their mean), and the worst by 2.5 eV, which can reverse the change on switching. So such a difference may come from the face that was found, and not from the film or electrode."], "members": [{"member": "Hf₀.₅Zr₀.₅O₂", "note": "Its cell has 79 Å², with an electrode strained by up to 2%. The film is reconstructed at the face that the polarisation points towards, which can move a barrier by several tenths of an eV.", "r²SCAN+rVV10": 1.1}, {"member": "ZrO₂", "note": "Its cell has 80 Å², with an electrode strained by up to 3%. It has doubts on the k-mesh.", "r²SCAN+rVV10": 1.02}]}, {"quantity": "the downward polarisation in the film's middle, as a share of the bulk's at the same strain, after relaxing from the downward state", "methods_and_checks": ["Each is a shorted, periodic stack at 0 K, relaxed in r²SCAN+rVV10 in VASP from one domain, with interfaces that the learned potential PET-MAD proposed. The other methods are single points on that structure. The electrodes are strained onto the film, by amounts and in cells that can differ between members. An alloy is one ordered arrangement. A stack with an electrode of pure Fe, Co or Ni has collinear spin, and any other has no spin, even if it's magnetic. The barriers' changes on switching also miss our mark. Eight are a mean of 0.7 eV (130%) from measured ones, which is worse than guessing no change. SrRuO₃'s screening length on BaTiO₃ is 2.1 and 3.4 times two measured ones. An electrode twice as thick moved two stacks' changes by 0.05 eV (14 and 10%). Faces of nearly the same energy can have very different barriers, and the search can miss a lower one. Between HfO₂, Hf₀.₅Zr₀.₅O₂ and ZrO₂ on one electrode, beyond the usual shift between those films, 30% of the barriers differed by over 0.25 eV (14% of their mean), and the worst by 2.5 eV, which can reverse the change on switching. So such a difference may come from the face that was found, and not from the film or electrode."], "members": [{"member": "Hf₀.₅Zr₀.₅O₂", "note": "Its cell has 79 Å², with an electrode strained by up to 2%. The film is reconstructed at the face that the polarisation points towards, which can move a barrier by several tenths of an eV.", "r²SCAN+rVV10": 1.1}, {"member": "ZrO₂", "note": "Its cell has 80 Å², with an electrode strained by up to 3%. It has doubts on the k-mesh.", "r²SCAN+rVV10": 1.11}]}, {"quantity": "the top electrode's electron barrier with the polarisation pointing away from it, less that with it pointing towards it, in eV", "methods_and_checks": ["Each is a shorted, periodic stack at 0 K, relaxed in r²SCAN+rVV10 in VASP from one domain, with interfaces that the learned potential PET-MAD proposed. The other methods are single points on that structure. The electrodes are strained onto the film, by amounts and in cells that can differ between members. An alloy is one ordered arrangement. A stack with an electrode of pure Fe, Co or Ni has collinear spin, and any other has no spin, even if it's magnetic. A barrier is the distance from the Fermi level to the film's band edge, extrapolated to its outermost cations along the straight line of the electrostatic potential at its middle's atoms, whose slope is the field. In a polar (001) fluorite that line is fitted with a tail from each face, which falls to 31% a plane, so its field is the one that the middle would have without the faces' distortions. A cubic electrode on a perovskite starts from one registry in both polarities, and otherwise each polarity has its own lowest interfaces. A change in their bonding can outweigh the imperfect screening, and reverse the sign. The barriers' changes on switching also miss our mark. Eight are a mean of 0.7 eV (130%) from measured ones, which is worse than guessing no change. SrRuO₃'s screening length on BaTiO₃ is 2.1 and 3.4 times two measured ones. An electrode twice as thick moved two stacks' changes by 0.05 eV (14 and 10%). Faces of nearly the same energy can have very different barriers, and the search can miss a lower one. Between HfO₂, Hf₀.₅Zr₀.₅O₂ and ZrO₂ on one electrode, beyond the usual shift between those films, 30% of the barriers differed by over 0.25 eV (14% of their mean), and the worst by 2.5 eV, which can reverse the change on switching. So such a difference may come from the face that was found, and not from the film or electrode."], "members": [{"member": "Hf₀.₅Zr₀.₅O₂", "note": "Its cell has 79 Å², with an electrode strained by up to 2%. The film is reconstructed at the face that the polarisation points towards, which can move a barrier by several tenths of an eV.", "r²SCAN+rVV10": -0.78, "PBEsol": -0.74, "LDA": -0.72, "RPBE": -0.75, "TASK": -0.83}, {"member": "ZrO₂", "note": "Its cell has 80 Å², with an electrode strained by up to 3%. It has doubts on the k-mesh.", "r²SCAN+rVV10": -0.44, "PBEsol": -0.42, "LDA": -0.42, "RPBE": -0.43, "TASK": -0.48}], "agreement": {"margin": 0.05, "all methods": {"on_each_member's_sign": {"agree": 2, "disagree": 0}, "on_each_pair's_order": {"agree": 1, "disagree": 0}}, "PBEsol against r²SCAN+rVV10": {"on_each_member's_sign": {"agree": 2, "disagree": 0}, "on_each_pair's_order": {"agree": 1, "disagree": 0}, "mean_difference": 0.03, "mean_absolute_difference_as_percent_of_the_mean_size": 4.9, "mean_absolute_difference_in_changes_between_members_as_percent_of_their_mean_size": 5.9}, "LDA against r²SCAN+rVV10": {"on_each_member's_sign": {"agree": 2, "disagree": 0}, "on_each_pair's_order": {"agree": 1, "disagree": 0}, "mean_difference": 0.04, "mean_absolute_difference_as_percent_of_the_mean_size": 6.6, "mean_absolute_difference_in_changes_between_members_as_percent_of_their_mean_size": 11.8}, "RPBE against r²SCAN+rVV10": {"on_each_member's_sign": {"agree": 2, "disagree": 0}, "on_each_pair's_order": {"agree": 1, "disagree": 0}, "mean_difference": 0.02, "mean_absolute_difference_as_percent_of_the_mean_size": 3.3, "mean_absolute_difference_in_changes_between_members_as_percent_of_their_mean_size": 5.9}, "TASK against r²SCAN+rVV10": {"on_each_member's_sign": {"agree": 2, "disagree": 0}, "on_each_pair's_order": {"agree": 1, "disagree": 0}, "mean_difference": -0.045, "mean_absolute_difference_as_percent_of_the_mean_size": 7.4, "mean_absolute_difference_in_changes_between_members_as_percent_of_their_mean_size": 2.9}}}, {"quantity": "the top electrode's effective screening length, in Å", "methods_and_checks": ["Each is a shorted, periodic stack at 0 K, relaxed in r²SCAN+rVV10 in VASP from one domain, with interfaces that the learned potential PET-MAD proposed. The other methods are single points on that structure. The electrodes are strained onto the film, by amounts and in cells that can differ between members. An alloy is one ordered arrangement. A stack with an electrode of pure Fe, Co or Ni has collinear spin, and any other has no spin, even if it's magnetic. A barrier is the distance from the Fermi level to the film's band edge, extrapolated to its outermost cations along the straight line of the electrostatic potential at its middle's atoms, whose slope is the field. In a polar (001) fluorite that line is fitted with a tail from each face, which falls to 31% a plane, so its field is the one that the middle would have without the faces' distortions. The effective screening length is ε₀ times the barrier's change on switching, over the displacement field's. A cubic electrode on a perovskite starts from one registry in both polarities, and otherwise each polarity has its own lowest interfaces. A change in their bonding can outweigh the imperfect screening, and reverse the sign. The barriers' changes on switching also miss our mark. Eight are a mean of 0.7 eV (130%) from measured ones, which is worse than guessing no change. SrRuO₃'s screening length on BaTiO₃ is 2.1 and 3.4 times two measured ones. An electrode twice as thick moved two stacks' changes by 0.05 eV (14 and 10%). Faces of nearly the same energy can have very different barriers, and the search can miss a lower one. Between HfO₂, Hf₀.₅Zr₀.₅O₂ and ZrO₂ on one electrode, beyond the usual shift between those films, 30% of the barriers differed by over 0.25 eV (14% of their mean), and the worst by 2.5 eV, which can reverse the change on switching. So such a difference may come from the face that was found, and not from the film or electrode."], "members": [{"member": "Hf₀.₅Zr₀.₅O₂", "note": "Its cell has 79 Å², with an electrode strained by up to 2%. The film is reconstructed at the face that the polarisation points towards, which can move a barrier by several tenths of an eV.", "r²SCAN+rVV10": -0.056}, {"member": "ZrO₂", "note": "Its cell has 80 Å², with an electrode strained by up to 3%. It has doubts on the k-mesh.", "r²SCAN+rVV10": -0.033}]}, {"quantity": "the built-in voltage, as the top's electron barrier less the bottom's at no displacement field, in V", "methods_and_checks": ["Each is a shorted, periodic stack at 0 K, relaxed in r²SCAN+rVV10 in VASP from one domain, with interfaces that the learned potential PET-MAD proposed. The other methods are single points on that structure. The electrodes are strained onto the film, by amounts and in cells that can differ between members. An alloy is one ordered arrangement. A stack with an electrode of pure Fe, Co or Ni has collinear spin, and any other has no spin, even if it's magnetic. A barrier is the distance from the Fermi level to the film's band edge, extrapolated to its outermost cations along the straight line of the electrostatic potential at its middle's atoms, whose slope is the field. In a polar (001) fluorite that line is fitted with a tail from each face, which falls to 31% a plane, so its field is the one that the middle would have without the faces' distortions. The four built-in voltages that we checked against measurements were a mean of 1.3 V (about 190%) off, and two had the wrong sign. Faces of nearly the same energy can have very different barriers, and the search can miss a lower one. Between HfO₂, Hf₀.₅Zr₀.₅O₂ and ZrO₂ on one electrode, beyond the usual shift between those films, 30% of the barriers differed by over 0.25 eV (14% of their mean), and the worst by 2.5 eV, which can reverse the change on switching. So such a difference may come from the face that was found, and not from the film or electrode."], "members": [{"member": "Hf₀.₅Zr₀.₅O₂", "note": "Its cell has 79 Å², with an electrode strained by up to 2%. The film is reconstructed at the face that the polarisation points towards, which can move a barrier by several tenths of an eV.", "r²SCAN+rVV10": -0.04, "PBEsol": -0.04, "LDA": -0.04, "RPBE": -0.04, "TASK": -0.03}, {"member": "ZrO₂", "note": "Its cell has 80 Å², with an electrode strained by up to 3%. It has doubts on the k-mesh.", "r²SCAN+rVV10": -0.2, "PBEsol": -0.17, "LDA": -0.17, "RPBE": -0.18, "TASK": -0.22}], "agreement": {"margin": 0.05, "all methods": {"on_each_member's_sign": {"agree": 1, "disagree": 0, "too_close_to_tell": 1}, "on_each_pair's_order": {"agree": 1, "disagree": 0}}, "PBEsol against r²SCAN+rVV10": {"on_each_member's_sign": {"agree": 1, "disagree": 0, "too_close_to_tell": 1}, "on_each_pair's_order": {"agree": 1, "disagree": 0}, "mean_difference": 0.015, "mean_absolute_difference_as_percent_of_the_mean_size": 12.5, "mean_absolute_difference_in_changes_between_members_as_percent_of_their_mean_size": 18.8}, "LDA against r²SCAN+rVV10": {"on_each_member's_sign": {"agree": 1, "disagree": 0, "too_close_to_tell": 1}, "on_each_pair's_order": {"agree": 1, "disagree": 0}, "mean_difference": 0.015, "mean_absolute_difference_as_percent_of_the_mean_size": 12.5, "mean_absolute_difference_in_changes_between_members_as_percent_of_their_mean_size": 18.8}, "RPBE against r²SCAN+rVV10": {"on_each_member's_sign": {"agree": 1, "disagree": 0, "too_close_to_tell": 1}, "on_each_pair's_order": {"agree": 1, "disagree": 0}, "mean_difference": 0.01, "mean_absolute_difference_as_percent_of_the_mean_size": 8.3, "mean_absolute_difference_in_changes_between_members_as_percent_of_their_mean_size": 12.5}, "TASK against r²SCAN+rVV10": {"on_each_member's_sign": {"agree": 1, "disagree": 0, "too_close_to_tell": 1}, "on_each_pair's_order": {"agree": 1, "disagree": 0}, "mean_difference": -0.005, "mean_absolute_difference_as_percent_of_the_mean_size": 12.5, "mean_absolute_difference_in_changes_between_members_as_percent_of_their_mean_size": 18.7}}}, {"quantity": "the energy polarised upwards less downwards, in J/m²", "methods_and_checks": ["Each is a shorted, periodic stack at 0 K, relaxed in r²SCAN+rVV10 in VASP from one domain, with interfaces that the learned potential PET-MAD proposed. The other methods are single points on that structure. The electrodes are strained onto the film, by amounts and in cells that can differ between members. An alloy is one ordered arrangement. A stack with an electrode of pure Fe, Co or Ni has collinear spin, and any other has no spin, even if it's magnetic. These energies have no measured values to be checked against. Faces of nearly the same energy can have very different barriers, and the search can miss a lower one. Between HfO₂, Hf₀.₅Zr₀.₅O₂ and ZrO₂ on one electrode, beyond the usual shift between those films, 30% of the barriers differed by over 0.25 eV (14% of their mean), and the worst by 2.5 eV, which can reverse the change on switching. So such a difference may come from the face that was found, and not from the film or electrode."], "members": [{"member": "Hf₀.₅Zr₀.₅O₂", "note": "Its cell has 79 Å², with an electrode strained by up to 2%. The film is reconstructed at the face that the polarisation points towards, which can move a barrier by several tenths of an eV.", "r²SCAN+rVV10": -0.19, "PBEsol": -0.17, "LDA": -0.18, "RPBE": -0.06}, {"member": "ZrO₂", "note": "Its cell has 80 Å², with an electrode strained by up to 3%. It has doubts on the k-mesh.", "r²SCAN+rVV10": -0.08, "PBEsol": -0.07, "LDA": -0.08, "RPBE": -0.02}], "agreement": {"margin": 0.03, "all methods": {"on_each_member's_sign": {"agree": 1, "disagree": 0, "too_close_to_tell": 1}, "on_each_pair's_order": {"agree": 1, "disagree": 0}}, "PBEsol against r²SCAN+rVV10": {"on_each_member's_sign": {"agree": 2, "disagree": 0}, "on_each_pair's_order": {"agree": 1, "disagree": 0}, "mean_difference": 0.015, "mean_absolute_difference_as_percent_of_the_mean_size": 11.1, "mean_absolute_difference_in_changes_between_members_as_percent_of_their_mean_size": 9.1}, "LDA against r²SCAN+rVV10": {"on_each_member's_sign": {"agree": 2, "disagree": 0}, "on_each_pair's_order": {"agree": 1, "disagree": 0}, "mean_difference": 0.005, "mean_absolute_difference_as_percent_of_the_mean_size": 3.7, "mean_absolute_difference_in_changes_between_members_as_percent_of_their_mean_size": 9.1}, "RPBE against r²SCAN+rVV10": {"on_each_member's_sign": {"agree": 1, "disagree": 0, "too_close_to_tell": 1}, "on_each_pair's_order": {"agree": 1, "disagree": 0}, "mean_difference": 0.095, "mean_absolute_difference_as_percent_of_the_mean_size": 70.4, "mean_absolute_difference_in_changes_between_members_as_percent_of_their_mean_size": 63.6}}}, {"quantity": "the energy of the change, with the film polarised upwards, in eV for each atom or OH added, removed or replaced, against the gases' molecules", "methods_and_checks": ["Each is a shorted, periodic stack at 0 K, relaxed in r²SCAN+rVV10 in VASP from one domain, with interfaces that the learned potential PET-MAD proposed. The other methods are single points on that structure. The electrodes are strained onto the film, by amounts and in cells that can differ between members. An alloy is one ordered arrangement. A stack with an electrode of pure Fe, Co or Ni has collinear spin, and any other has no spin, even if it's magnetic. These energies have no measured values to be checked against. Faces of nearly the same energy can have very different barriers, and the search can miss a lower one. Between HfO₂, Hf₀.₅Zr₀.₅O₂ and ZrO₂ on one electrode, beyond the usual shift between those films, 30% of the barriers differed by over 0.25 eV (14% of their mean), and the worst by 2.5 eV, which can reverse the change on switching. So such a difference may come from the face that was found, and not from the film or electrode."], "members": [{"member": "Hf₀.₅Zr₀.₅O₂", "note": "Its cell has 79 Å², with an electrode strained by up to 2%. The film is reconstructed at the face that the polarisation points towards, which can move a barrier by several tenths of an eV.", "r²SCAN+rVV10": -4.39, "PBEsol": -3.88, "LDA": -4.28, "RPBE": -3.41}, {"member": "ZrO₂", "note": "Its cell has 80 Å², with an electrode strained by up to 3%. It has doubts on the k-mesh.", "r²SCAN+rVV10": -4.27, "PBEsol": -3.79, "LDA": -4.2, "RPBE": -3.41}], "agreement": {"margin": 0.05, "all methods": {"on_each_member's_sign": {"agree": 2, "disagree": 0}, "on_each_pair's_order": {"agree": 0, "disagree": 0, "too_close_to_tell": 1}}, "PBEsol against r²SCAN+rVV10": {"on_each_member's_sign": {"agree": 2, "disagree": 0}, "on_each_pair's_order": {"agree": 1, "disagree": 0}, "mean_difference": 0.495, "mean_absolute_difference_as_percent_of_the_mean_size": 11.4, "mean_absolute_difference_in_changes_between_members_as_percent_of_their_mean_size": 25.0}, "LDA against r²SCAN+rVV10": {"on_each_member's_sign": {"agree": 2, "disagree": 0}, "on_each_pair's_order": {"agree": 1, "disagree": 0}, "mean_difference": 0.09, "mean_absolute_difference_as_percent_of_the_mean_size": 2.1, "mean_absolute_difference_in_changes_between_members_as_percent_of_their_mean_size": 33.3}, "RPBE against r²SCAN+rVV10": {"on_each_member's_sign": {"agree": 2, "disagree": 0}, "on_each_pair's_order": {"agree": 0, "disagree": 0, "too_close_to_tell": 1}, "mean_difference": 0.92, "mean_absolute_difference_as_percent_of_the_mean_size": 21.2, "mean_absolute_difference_in_changes_between_members_as_percent_of_their_mean_size": 100.0}}}, {"quantity": "the energy of the change, with the film polarised downwards, in eV for each atom or OH added, removed or replaced, against the gases' molecules", "methods_and_checks": ["Each is a shorted, periodic stack at 0 K, relaxed in r²SCAN+rVV10 in VASP from one domain, with interfaces that the learned potential PET-MAD proposed. The other methods are single points on that structure. The electrodes are strained onto the film, by amounts and in cells that can differ between members. An alloy is one ordered arrangement. A stack with an electrode of pure Fe, Co or Ni has collinear spin, and any other has no spin, even if it's magnetic. These energies have no measured values to be checked against. Faces of nearly the same energy can have very different barriers, and the search can miss a lower one. Between HfO₂, Hf₀.₅Zr₀.₅O₂ and ZrO₂ on one electrode, beyond the usual shift between those films, 30% of the barriers differed by over 0.25 eV (14% of their mean), and the worst by 2.5 eV, which can reverse the change on switching. So such a difference may come from the face that was found, and not from the film or electrode."], "members": [{"member": "Hf₀.₅Zr₀.₅O₂", "note": "Its cell has 79 Å², with an electrode strained by up to 2%. The film is reconstructed at the face that the polarisation points towards, which can move a barrier by several tenths of an eV.", "r²SCAN+rVV10": -4.08, "PBEsol": -3.6, "LDA": -3.97, "RPBE": -3.31}, {"member": "ZrO₂", "note": "Its cell has 80 Å², with an electrode strained by up to 3%. It has doubts on the k-mesh.", "r²SCAN+rVV10": -4.14, "PBEsol": -3.68, "LDA": -4.06, "RPBE": -3.38}], "agreement": {"margin": 0.05, "all methods": {"on_each_member's_sign": {"agree": 2, "disagree": 0}, "on_each_pair's_order": {"agree": 1, "disagree": 0}}, "PBEsol against r²SCAN+rVV10": {"on_each_member's_sign": {"agree": 2, "disagree": 0}, "on_each_pair's_order": {"agree": 1, "disagree": 0}, "mean_difference": 0.47, "mean_absolute_difference_as_percent_of_the_mean_size": 11.4, "mean_absolute_difference_in_changes_between_members_as_percent_of_their_mean_size": 33.3}, "LDA against r²SCAN+rVV10": {"on_each_member's_sign": {"agree": 2, "disagree": 0}, "on_each_pair's_order": {"agree": 1, "disagree": 0}, "mean_difference": 0.095, "mean_absolute_difference_as_percent_of_the_mean_size": 2.3, "mean_absolute_difference_in_changes_between_members_as_percent_of_their_mean_size": 50.0}, "RPBE against r²SCAN+rVV10": {"on_each_member's_sign": {"agree": 2, "disagree": 0}, "on_each_pair's_order": {"agree": 1, "disagree": 0}, "mean_difference": 0.765, "mean_absolute_difference_as_percent_of_the_mean_size": 18.6, "mean_absolute_difference_in_changes_between_members_as_percent_of_their_mean_size": 16.7}}}]}